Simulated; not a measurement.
{"formula": "TiTaP", "space_group": "Pnma", "property": "plasma frequency and Fermi velocity", "method": {"name": "r²SCAN", "program": "The DFT code and BoltzTraP2 26.3.1", "known_error": "In our tests on 28 metals, its plasma frequencies missed the measured ones by 13% in the median and were mostly too high, most of all in the magnets Fe and FeSn, at 1.7 and 2.6 times the measured."}, "notes": ["BoltzTraP2 interpolated the bands from 1260 irreducible k-points. The sums over the Fermi surface are at 300 K, without spin–orbit coupling. The plasma frequency is Drude's, unscreened. All electrons are taken to have one mean free path λ, which isn't calculated. Correlations that make electrons heavier are left out."], "structure": {"cell": {"a": 6.601, "b": 3.429, "c": 8.15}, "sites": [["Ti", "4c", 0.0323, 0.25, 0.1691], ["Ta", "4c", 0.1457, 0.25, 0.5613], ["P", "4c", 0.2575, 0.25, 0.8549]], "relaxed_in": "r²SCAN", "starting_structure": "a calculated one from the Open Quantum Materials Database"}, "values": {"plasma_frequency_eV": 3.06, "rms_fermi_velocity_1e5_m_per_s": 3.41, "resistivity_times_mean_free_path_1e-16_ohm_m2": 19.3, "lowest_plasma_frequency_eV": 2.71, "highest_plasma_frequency_eV": 3.24, "resistivity_times_mean_free_path_along_best_axis_1e-16_ohm_m2": 17.1, "resistivity_times_mean_free_path_along_worst_axis_1e-16_ohm_m2": 23.2}, "ground_state": {"method": "r²SCAN", "program": "dft", "energy_above_hull_meV_per_atom": 1, "magnetic_order": "none"}, "notes_on_the_results": {"notes": ["The plasma frequency is 3.24 eV along a, 3.20 along c and 2.71 along b, with a root mean square of 3.06. On their own k-mesh, these sums have 0.47 states per eV and atom at the Fermi level.", "The resistivity times λ is 17.1 × 10⁻¹⁶ Ω m² along a, 18.6 along c and 23.2 along b, with a harmonic mean of 19.3."]}, "run_times": {"this_property": ["r²SCAN single point with band energies, 7 runs (12 atoms, 240 k-points): from 9 s (bands at 84 k-points) to 26 s (bands at 1,260 k-points) on 16 vCPUs (AMD EPYC), summing to 1.8 min.", "BoltzTraP2, band interpolation and Boltzmann transport, 4 runs (12 atoms, 7 bands): from 3 s (84 irreducible k-points) to 12 s (1,260 irreducible k-points) on 4 vCPUs (Intel Xeon), summing to 22 s.", "Together these used 29 vCPU-minutes."]}}